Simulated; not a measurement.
{"formula": "Fe4NiPd2Pt2", "space_group": "C2/m", "property": "magnetocrystalline anisotropy and orbital moments", "method": {"name": "r²SCAN with spin–orbit coupling, in the projected form, by second variation, summed by tetrahedra, without the spins' canting", "program": "dft", "known_error": "On 20 ferromagnetic metals in our tests, given their measured structures and orders, it had the measured easy direction for 16 and the anisotropy constant within a factor of two for 10, but another order can reverse its sign. r²SCAN has no unique form for spins that can tilt. On 60 random magnets with small cells, in the DFT code but with smearing, older PAW data and coarser k-meshes, the spin–orbit part in its multicollinear form, which we trust less, differed from the projected form's by a median of 21%, and had the other sign for 6."}, "notes": ["The anisotropy field is 2K/M, the magnetic hardness is √(K/μ₀M²), and the bound on the energy product is for a coercivity as large as that field.", "With so heavy an element, second variation can be a third off a self-consistent result.", "The anisotropy is for 0 K, and includes the dipolar energy. We haven't tested the orbital moments against measurements.", "An element's sites are numbered as they come in the structure.", "The remaining notes are on the crystal's structure and ground state.", "r²SCAN puts the magnetic metals Cr, Fe and Co too low in energy beside many of their compounds, so one that has been made can seem unstable, most of all where that element is among its competing phases.", "r²SCAN can give a metal moments that are too large, or that the real one lacks, and can choose the wrong order."], "structure": {"cell": {"a": 11.538, "b": 3.6, "c": 6.17, "beta": 108.66}, "sites": [["Fe", "4i", 0.2221, 0, 0.3309], ["Fe", "4i", 0.4461, 0, 0.679], ["Ni", "2a", 0, 0, 0], ["Pd", "4i", 0.3386, 0, 0.9899], ["Pt", "4i", 0.1106, 0, 0.6558]], "relaxed_in": "r²SCAN", "starting_structure": "a calculated one from the Alexandria database"}, "values": {"anisotropy_constant_MJ_per_m3": 0.67, "anisotropy_energy_meV_per_magnetic_atom": 0.1, "easy_axis": "[203]", "hard_axis": "[−0.36 0 1]", "direction_is_clear_of_the_k_point_error": true, "anisotropy_field_T": 1.2, "magnetic_hardness_parameter": 0.65, "bound_on_the_energy_product_kJ_per_m3": 399, "spin_magnetisation_T": 1.42, "orbital_moments_μB": {"spins along [203]": {"Fe1": 0.057, "Fe2": 0.067, "Ni": 0.053, "Pd": 0.029, "Pt": 0.111}, "spins along b": {"Fe1": 0.06, "Fe2": 0.063, "Ni": 0.048, "Pd": 0.023, "Pt": 0.111}}}, "ground_state": {"method": "r²SCAN", "program": "dft", "energy_above_hull_meV_per_atom": 65, "magnetic_order": "ferromagnetic"}, "notes_on_the_results": {"notes": ["Spin–orbit coupling is added to the collinear state by second variation. In r²SCAN the spin moments within atomic spheres are Fe1 3.22, Fe2 3.25, Ni 0.94, Pd 0.31, Pt 0.42 μB. The magnetic atoms are taken to be those of Fe1, Fe2 and Ni.", "The easiest direction is [203]. Spins along b cost 0.101 meV per magnetic atom more, and along [−0.36 0 1], the hardest, 0.219. The barrier between the first two is K = 0.67 MJ/m³, to within about 0.07 from the k-points and how they are summed.", "In meV per magnetic atom, the energy along b less that along [203] is made of +0.101 from spin–orbit coupling in second variation with smearing, +0.003 from removing the smearing and −0.004 from the dipolar fields between the atoms (without a sample's shape). Half the change in each element's spin–orbit energy is Fe +0.115, Ni +0.025, Pd +0.005, Pt −0.020. That splits what two elements cause together equally between them, and would add up to the first part if second order were exact.", "Orbital moments are means over a site's atoms, projected on orthogonalised (Löwdin) atomic orbitals, in second variation, and positive where parallel to the atom's spin.", "The dipolar part is summed over the spin density of the run without spin–orbit coupling. It leaves out each atom's field on itself, taking an atom to be all the points that lie nearest to it.", "In its projected form, r²SCAN sees the spin density only along the direction that is being tested, so a tilt of the spins away from that direction has no exchange field. Symmetry lets the spins cant when they lie along some of these directions. The projected form leaves out the energy of that canting, which can exceed the whole anisotropy, and reverse its sign.", "The finest k-mesh has 8,100 points. The directions' energies are summed on it by tetrahedra, which have no smearing but converge more slowly with the k-mesh. The density, the spin and orbital moments and the elements' shares have a Gaussian smearing of 0.1 eV. The PAW data and the cutoff, of 627 eV, are the defaults of the DFT code."]}, "run_times": {"this_property": ["r²SCAN single point (9 atoms, 300 k-points, spin-polarised): 27 s on 8 vCPUs (Intel Xeon).", "NumPy and SciPy, dipolar sum over the spin density: 3 s on 8 vCPUs (Intel Xeon).", "r²SCAN single point with force-theorem magnetic anisotropy, continued from the converged state, 2 runs (9 atoms, 300 k-points, spin-polarised): 4.5 min (2,400-point k-mesh for the non-self-consistent bands) and 10 min (8,100-point k-mesh for the non-self-consistent bands) on 8 vCPUs (Intel Xeon).", "Together these used 2.0 vCPU-hours."]}}